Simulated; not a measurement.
{"formula": "MnTiO3", "space_group": "R-3", "property": "infrared spectrum", "method": {"name": "PBEsol+U (U = 3.9 eV on Mn), from the harmonic vibrations at Γ and the Born charges", "program": "dft", "known_error": "In our tests of r²SCAN on 200 measured infrared and Raman lines of 41 crystals, half of the frequencies were within 1.6% and nine in ten within 7%, soft ones worst, but no intensity was compared with a measurement; none of those tests was in PBEsol+U."}, "notes": ["By symmetry, the optical modes are 5Ag + 5Eg, seen in Raman spectra alone; and 4Au + 4Eu, seen in infrared spectra alone.", "The lines are at their harmonic, transverse frequencies. Stability away from Γ wasn't calculated. Only some are described one by one, mostly the strongest. Intensities are areas, averaged over directions and for a mole of the formula as it's written. A relative one has the largest as 100, and is null where symmetry forbids the line. Brackets give the direction of the field that is absorbed. Only the main shares of the kinetic energy are given. A line with no motion named may still stretch bonds.", "The remaining notes are on the crystal's structure and ground state.", "In our tests on oxides of divalent Mn or Ni, the gap in r²SCAN with a U was mostly too narrow, by up to 1.8 eV.", "r²SCAN+U can choose the wrong magnetic order, or give one to a crystal that really has none."], "caution": "Some of these results are doubtful; see the notes after them.", "structure": {"cell": {"a": 5.143, "c": 14.29}, "sites": [["Mn", "6c", 0, 0, 0.1408], ["Ti", "6c", 0, 0, 0.3525], ["O", "18f", 0.015, 0.3775, 0.9227]], "relaxed_in": "r²SCAN+U (U = 1.7 eV on Mn and 1.4 eV on Ti)", "starting_structure": "a measured one from the Crystallography Open Database"}, "values": {"infrared_active_lines": 8, "strongest_line_cm-1": 503, "its_intensity_km_per_mol": 1709, "total_intensity_km_per_mol": 6104, "highest_polar_longitudinal_frequency_cm-1": 730, "lines": [{"frequency_cm-1": 160, "symmetry": "Ag", "relative_intensity": null, "raman_active": true, "kinetic_energy": "Mn 89%"}, {"frequency_cm-1": 203, "symmetry": "Eu (⊥ c)", "relative_intensity": 16, "raman_active": false, "kinetic_energy": "Mn 57%, Ti 24%, O 19%"}, {"frequency_cm-1": 215, "symmetry": "Au (∥ c)", "relative_intensity": 26, "raman_active": false, "kinetic_energy": "Mn 54%, O 42%"}, {"frequency_cm-1": 276, "symmetry": "Eu (⊥ c)", "relative_intensity": 97, "raman_active": false, "kinetic_energy": "O 72%, Ti 23%", "motion": "stretches Ti–O"}, {"frequency_cm-1": 394, "symmetry": "Eu (⊥ c)", "relative_intensity": 69, "raman_active": false, "kinetic_energy": "O 92%"}, {"frequency_cm-1": 477, "symmetry": "Au (∥ c)", "relative_intensity": 37, "raman_active": false, "kinetic_energy": "O 59%, Ti 40%", "motion": "stretches Ti–O"}, {"frequency_cm-1": 503, "symmetry": "Eu (⊥ c)", "relative_intensity": 100, "raman_active": false, "kinetic_energy": "O 86%", "motion": "stretches Ti–O"}, {"frequency_cm-1": 668, "symmetry": "Au (∥ c)", "relative_intensity": 11, "raman_active": false, "kinetic_energy": "O 95%", "motion": "stretches Ti–O"}, {"frequency_cm-1": 669, "symmetry": "Ag", "relative_intensity": null, "raman_active": true, "kinetic_energy": "O 99%", "motion": "stretches Ti–O"}], "all_absorbing_lines_cm-1": [203, 215, 276, 362, 394, 477, 503, 668], "their_relative_intensities": [16, 26, 97, 0, 69, 37, 100, 11]}, "measured": ["The measured highest Raman-active phonon that isn't an LO mode is 684 cm⁻¹, at room temperature, by Raman spectroscopy, on a polycrystal (Maurya and Singh, arXiv:1901.06843, 2019).", "A measured frequency includes anharmonicity, which a harmonic one leaves out, and a mode that the measurement doesn't see can lie higher."], "ground_state": {"method": "r²SCAN+U", "program": "dft", "energy_above_hull_meV_per_atom": 0, "magnetic_order": "antiferromagnetic"}, "notes_on_the_results": {"notes": ["Perturbation theory here doesn't take r²SCAN+U with spin, so the crystal was relaxed again in PBEsol+U, with a U of 3.9 eV on Mn. These results are for that crystal, and the structure that is given is the one from which it began. The new cell is 0.7% smaller, and its gap on the k-mesh is 2.59 eV.", "The second strongest line, at 276 cm⁻¹, is 97% as strong as the strongest, so a small error could make them change places.", "The Born charges, as means over directions and each element's atoms, are 2.67 for Mn, 4.98 for Ti and −2.55 for O."]}, "run_times": {"this_property": ["PBEsol+U single point, 2 runs (10 atoms, spin-polarised): 16 s (98 k-points) and 19 s (432 k-points) on 4 vCPUs.", "PBEsol+U relaxation (10 atoms, 98 k-points, spin-polarised, 6 steps): 22 s on 4 vCPUs (AMD EPYC).", "PBEsol+U single point with band energies (10 atoms, 432 k-points, bands at 92 k-points, spin-polarised): 9 s on 16 vCPUs (AMD EPYC).", "PBEsol+U single point with band energies, 2 runs (10 atoms, 432 k-points, spin-polarised): 20 s (bands at 37 k-points) and 25 s (bands at 52 k-points) on 4 vCPUs (AMD EPYC).", "PBEsol+U DFPT Γ-point phonons, permittivity and Born charges with their ground state (10 atoms, 162 k-points, spin-polarised): 2.2 min on 16 vCPUs (AMD EPYC).", "Together these used 45 vCPU-minutes."]}}